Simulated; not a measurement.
{"formula": "YMg5Pt2", "space_group": "Immm", "property": "optical response and colour of a metal", "method": {"name": "r²SCAN", "program": "dft", "known_error": "In our tests on 21 metals, its reflectance near 633 nm missed the measured one by 4 percentage points in the median, but by 19 to 28 in copper, TiN and AuAl₂, and in an earlier test by 38 in VN."}, "notes": ["The spectrum is that of independent particles, without local fields or spin–orbit coupling. The free electrons' damping isn't calculated, but taken as 0.1 eV. The transitions between bands are smeared by 0.1 eV, and their lifetimes, which would smooth peaks and dips, are left out.", "A reflectance is a flat surface's at normal incidence, and the colour is that of its mirror reflection in daylight. They and ε are means over polarisations. The film is free-standing and has that mean ε, and the sunlight is AM1.5G. The sphere is far smaller than the wavelength, and a value for a range is a mean over photon energy.", "The lowest plasmon is taken as the first energy at which ε₁ rises through zero with an ε₂ under 2, or under 5 if that zero is sharp. The strongest peak of energy loss can lie far higher. Over 8 eV ε₁ often grazes zero, so the plasmon can be many eV wide, and another zero could have counted. Its energy hasn't been tested against measurement."], "values": {"unscreened_plasma_energy_of_free_electrons_eV": 5.18, "least_unscreened_plasma_energy_over_polarisations_eV": 4.83, "polarisation_of_plasmon_and_onset": "along a", "lowest_plasmon_eV": 11.43, "interband_onset_eV": null, "reflectance_percent": {"450 nm": 65, "550 nm": 69, "633 nm": 71, "650 nm": 72}, "permittivity_at_633_nm": {"ε1": -14, "ε2": 14}, "interband_ε2": {"0.5 eV": 93, "0.75 eV": 48, "1 eV": 38, "1.25 eV": 27, "1.5 eV": 20, "2 eV": 13, "3 eV": 6.5, "5 eV": 4.0}, "plasmonic_quality_−ε1/ε2_at_633_nm": 0.95, "colour_CIELAB": {"L*": 86, "a*": 1, "b*": 3, "C*": 4}, "sunlight_absorbed_by_an_opaque_piece_percent": 27, "daylight_through_a_10_nm_film_percent": 32, "width_of_hyperbolic_range_eV": 0.0, "absorption_of_a_small_sphere_in_water_um2_per_um3": {"400 to 700 nm": 23, "700 to 1350 nm": 3.8}, "mean_interband_ε2_from_800_to_2500_nm": 40}, "structure": {"cell": {"a": 4.139, "b": 8.274, "c": 9.728}, "sites": [["Y", "2a", 0, 0, 0], ["Mg", "2d", 0.5, 0, 0.5], ["Mg", "8l", 0, 0.1827, 0.3355], ["Pt", "4j", 0.5, 0, 0.2245]], "relaxed_in": "r²SCAN", "starting_structure": "a calculated one from the Alexandria database"}, "ground_state": {"method": "r²SCAN", "program": "dft", "energy_above_hull_meV_per_atom": 49, "magnetic_order": "none"}, "notes_on_the_results": {"notes": ["The free electrons' plasma energy is 5.18 eV (5.5 along a, 4.8 along b and 5.2 along c). The plasmon is given for light polarised along a, where the crystal conducts best. With the transitions between bands, the lowest plasmon lies at 11.43 eV, where that polarisation's ε₁ rises through zero and ε₂, with the free electrons' part, is 1.1.", "For light polarised along a, the ε₂ of the transitions between bands is already over 1 at 0.3 eV, the lowest energy that is looked at, so no onset is given. A clear window, in which it stays under 1 just above the plasmon, is looked for only where the plasmon lies under 5 eV.", "At 633 nm, by axis, ε is −11 + 18i along a, −12 + 12i along b and −17 + 13i along c. Depending on the polarisation, it reflects 66% along a, 70% along b and 77% along c, a contrast of 11 points.", "The absorption of a small sphere of it in water has no strong, clear peak between 0.5 and 5 eV, but rises to 131 μm² per μm³ by 5 eV. The sphere's plasmon needs ε₁ near −3.5 and a small ε₂."]}, "run_times": {"this_property": ["r²SCAN single point with independent-particle optics (8 atoms, 432 k-points, 216-point k-mesh for the optics, 114 bands, k·p interpolation between the k-points): 60 s on 4 vCPUs (AMD EPYC)."]}}